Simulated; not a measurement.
{"formula": "Sr2WO5", "space_group": "Cmcm", "property": "band gap", "method": {"name": "HSE06, without phonons or spin–orbit coupling, but for the values that name the coupling", "program": "dft"}, "notes": ["The change that spin–orbit coupling makes to the gap is from HSE06 made self-consistent with it.", "Coordinates of k are in the reciprocal axes of the conventional cell."], "caution": "The crystal's structure or ground state is in some doubt; see the notes after the results.", "values": {"band_gap_eV": 4.33, "gap_type": "indirect", "valence_top_at": "zone-boundary point k = (0.5, 0.5, 0)", "conduction_bottom_at": "Γ", "least_direct_gap_eV": 4.45, "least_direct_gap_at": "Γ", "band_gap_with_spin_orbit_eV": 4.27, "least_direct_gap_with_spin_orbit_eV": 4.4}, "measured": ["Measured on Sr2WO5 (Pna21): band gap 4.0 eV (powder, UV-vis diffuse reflectance)."], "structure": {"cell": {"a": 3.971, "b": 12.324, "c": 10.93}, "sites": [["Sr", "8f", 0, 0.1408, 0.0697], ["W", "4c", 0, 0.8449, 0.25], ["O", "4c", 0, 0.3286, 0.25], ["O", "8f", 0, 0.0497, 0.6292], ["O", "8f", 0, 0.2647, 0.6194]], "relaxed_in": "r²SCAN", "starting_structure": "a calculated one from the Alexandria database"}, "ground_state": {"method": "r²SCAN", "program": "dft", "energy_above_hull_meV_per_atom": 161, "band_gap_eV": 3.31, "band_gap_with_spin_orbit_eV": 3.25, "magnetic_order": "none"}, "notes_on_the_results": {"notes": ["The remaining notes are on the crystal's structure and ground state.", "The crystal lies 161 meV per atom above another structure of this formula, one from our own calculations in space group C2/m.", "Another structure of this formula, one from the Materials Project in space group Pnma, lies 148 meV per atom below the crystal."], "on_the_method": {"known_error": "In our tests on 35 oxides of early transition metals to which it gave over 4 eV, HSE06's gap was always wider than the measured one, mostly an edge of absorption, by 1.0 eV on average."}}, "run_times": {"this_property": ["HSE06 single point with band energies, 2 runs (16 atoms): 8 s (12 k-points, bands at 1 k-point) and 17 s (24 k-points, bands at 4 k-points) on 16 vCPUs (AMD EPYC).", "HSE06+SOC single point with band energies (16 atoms, 12 k-points, bands at 1 k-point): 34 s on 16 vCPUs (AMD EPYC).", "Together these used 16 vCPU-minutes."]}}